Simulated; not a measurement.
{"formula": "CoIr", "space_group": "Pnma", "property": "relaxed structure and formation energy", "method": {"name": "r²SCAN", "program": "our DFT code", "known_error": "On magnetic metals in our tests, it missed measured formation enthalpies by 0.08 eV per atom and volumes by 2% on average. Its competing phases and elements may have used one too. Put on one zero, their energies agreed within 0.13 meV per atom in nine of ten, but about one magnetic run in fifty ended in another state."}, "notes": ["A learned potential took the relaxation's first steps, and DFT finished it. No distortion of lower symmetry was looked for, except any that an order of spins or orbitals brings, so the crystal may be unstable against one.", "The values with spin–orbit coupling rest on a further run, with no atom moved and the spins started along c. All the others leave it out. In our tests on six compounds, our DFT code and VASP differed by 0.01 eV per atom on average in the coupling's effect on the formation energy.", "The hull is built from a list of measured and predicted phases of these elements, in the same method. Most of those were relaxed by a learned potential and then loosely by DFT, which in a few left the potential's cell as it was.", "In our tests the cohesive energies of 22 transition metals missed by 0.4 eV per atom on average, and a compound carries its elements' errors in proportion.", "The states at the Fermi level are averaged over about 0.1 eV.", "The formation energy is relative to ferromagnetic fcc Co (lower in r²SCAN than its usual form) and fcc Ir.", "r²SCAN puts the magnetic metals Cr, Fe and Co too low in energy beside many of their compounds, so one that has been made can seem unstable, most of all where that element is among its competing phases. In our tests, the formation energies of CoSb, Co₂P, Zr₂Co, HfCo₂, FeGe, FeSi and Cr₃Si lay about 0.1 to 0.2 eV per atom above measured ones, but those of Pt's alloys with Cr or Fe (CrPt₃, FePt, FePt₃ and Fe₃Pt) lay about as far below.", "r²SCAN can give a metal moments that are too large, or that the real one lacks, and can choose the wrong order."], "structure": {"cell": {"a": 4.556, "b": 4.218, "c": 5.258}, "sites": [["Co", "4c", 0.0796, 0.25, 0.1247], ["Ir", "4c", 0.0858, 0.25, 0.6265]], "relaxed_in": "r²SCAN", "before_relaxation": {"source": "a calculated one from the Alexandria database", "space_group": "Pnma", "cell": {"a": 4.58, "b": 4.244, "c": 5.254}, "sites": [["Co", "4c", 0.0816, 0.25, 0.1255], ["Ir", "4c", 0.0881, 0.25, 0.6268]]}}, "values": {"formation_energy_eV_per_atom": 0.049, "energy_above_hull_meV_per_atom": 49, "cohesive_energy_eV_per_atom": 5.88, "band_gap_eV": 0.0, "states_at_fermi_level_per_eV_per_atom": 1.09, "unenhanced_sommerfeld_coefficient_mJ_per_K2_per_mol_of_atoms": 2.57, "density_g_per_cm3": 16.51, "volume_Å3_per_atom": 12.63, "magnetic_order": "ferromagnetic", "kind_of_order_is_decided_in_this_method": true, "net_moment_μB_per_formula_unit": 2.09, "formation_energy_with_spin_orbit_eV_per_atom": 0.039, "band_gap_with_spin_orbit_eV": 0.0, "states_at_fermi_level_with_spin_orbit_per_eV_per_atom": 1.07, "dimensions_of_bonding": 3, "is_polar": false, "nearest_neighbours_Å": {"Co–Co": 2.59, "Co–Ir": 2.59}, "neighbours": {"Co": "4 Co (2 at 2.59 and 2 at 2.63 Å) and 8 Ir at 2.59 to 2.66 Å [anticuboctahedron]", "Ir": "8 Co at 2.59 to 2.66 Å and 4 Ir (2 at 2.61 and 2 at 2.62 Å) [anticuboctahedron]"}, "lowest_mixture_of_other_formulas": [{"formula": "Co", "share_of_atoms": 0.5}, {"formula": "Ir", "share_of_atoms": 0.5}], "energy_above_that_mixture_meV_per_atom": 49}, "notes_on_the_results": {"notes": ["Another structure of this formula, one from the Materials Project in space group P-6m2, lies 38 meV per atom below the crystal. That structure has a formation energy of 0.011 eV per atom and 12.9 Å³ per atom, and is listed with 2 atoms in its primitive cell. On its own mesh of k-points, that structure's gap is zero in r²SCAN."]}, "run_times": {"relaxation_and_ground_state": ["The learned potential PET-OMat, first guess at the structure, which DFT may not use (8 atoms): 15 s on 4 vCPUs (AMD EPYC).", "Our DFT code, r²SCAN single point, 9 runs (8 atoms): from 16 s (448 k-points, light settings) to 50 s (448 k-points, spin-polarised, light settings) on 4 vCPUs (AMD EPYC), summing to 4.3 min.", "Our DFT code, r²SCAN single point, 12 runs (spin-polarised): from 11 s (16 atoms, 224 k-points, light settings) to 30 s (16 atoms, 245 k-points, light settings) on 16 vCPUs (AMD EPYC), summing to 4.0 min.", "Our DFT code, r²SCAN relaxation, 5 runs (spin-polarised): from 21 s (8 atoms, 360 k-points, 6 steps) to 44 s (16 atoms, 192 k-points, 5 steps) on 16 vCPUs, summing to 2.6 min.", "Our DFT code, r²SCAN single point with band energies (8 atoms, 864 k-points, bands at 360 k-points, spin-polarised): 20 s on 16 vCPUs (AMD EPYC).", "Our DFT code, r²SCAN single point with density of states (8 atoms, 216 k-points, 1,728-point k-mesh for the density of states, spin-polarised): 13 s on 16 vCPUs (AMD EPYC).", "Our DFT code, r²SCAN+SOC single point with density of states (8 atoms, 216 k-points, 1,728-point k-mesh for the density of states): 2.5 min on 16 vCPUs (AMD EPYC).", "Together these used 2.9 vCPU-hours."]}}